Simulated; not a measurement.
{"material": "amorphous Ge₂₀Se₅₉Te₂₁", "nominal_atomic_percent": {"Ge": 20.0, "Se": 59.0, "Te": 21.0}, "how_its_cells_were_made": "A learned potential (a NEP) cooled 6 melts of about 100 atoms (starting temperature 1200 K) at 0.7 K/ps, under 0.3 GPa, and another, PET-MAD, annealed them. VASP, in r²SCAN+rVV10 without spin, then relaxed each glass's atoms and volume at 0 K. The melts were cooled under a load, which was chosen to bring six trial glasses near their measured densities. So fast a quench leaves more disorder than a real glass has, and the composition may really crystallise or unmix.", "cell": "Number 1 of 6. One cell's values scatter about the glass's.", "atoms_in_the_cell": {"Ge": 20, "Se": 59, "Te": 21}, "structure": {"method": "A learned potential's quench, last relaxed in r²SCAN+rVV10 by our DFT code.", "cubic_cell_side_angstrom": 14.779, "positions_angstrom": {"Ge": [[13.05, 9.5, 0.67], [1.0, 9.43, 2.08], [9.15, 3.83, 1.52], [0.31, 14.25, 5.8], [1.34, 1.83, 14.38], [14.06, 11.31, 7.61], [2.9, 11.63, 11.21], [10.41, 10.8, 7.68], [3.68, 9.39, 3.62], [10.09, 1.52, 10.72], [3.99, 8.09, 10.47], [11.32, 8.39, 10.47], [11.79, 7.02, 13.2], [5.72, 8.0, 0.86], [10.49, 3.76, 12.83], [5.22, 4.81, 10.27], [11.91, 14.1, 7.84], [5.57, 10.17, 12.76], [13.86, 7.62, 8.04], [6.11, 4.98, 2.85]], "Se": [[1.14, 0.02, 3.65], [1.54, 0.88, 7.26], [7.05, 2.86, 2.24], [3.71, 10.05, 5.91], [7.84, 6.54, 3.51], [12.3, 10.5, 6.29], [5.92, 9.01, 3.02], [0.52, 6.06, 9.14], [8.21, 0.01, 10.57], [3.02, 12.4, 8.96], [3.99, 6.14, 11.8], [14.68, 1.23, 12.53], [13.63, 9.85, 2.95], [10.77, 12.01, 3.45], [12.57, 4.77, 13.24], [7.71, 10.38, 13.79], [11.57, 7.67, 0.69], [10.85, 1.41, 12.99], [11.04, 2.44, 1.52], [2.95, 3.52, 13.96], [0.88, 11.94, 5.98], [14.47, 2.62, 1.15], [5.14, 5.72, 0.82], [13.24, 8.38, 11.89], [1.26, 14.7, 11.17], [2.52, 2.75, 10.34], [4.12, 8.97, 14.22], [7.85, 8.17, 14.63], [0.48, 13.12, 0.37], [4.7, 12.36, 12.56], [13.96, 7.46, 5.69], [0.03, 9.58, 9.02], [9.77, 13.1, 7.56], [11.55, 7.18, 8.47], [12.3, 11.51, 14.46], [12.74, 14.6, 5.66], [8.69, 4.68, 14.12], [13.54, 13.04, 9.14], [6.19, 3.08, 11.61], [2.29, 9.35, 11.54], [6.45, 12.61, 7.05], [6.03, 9.29, 10.59], [2.21, 7.61, 3.06], [3.48, 7.37, 8.27], [6.47, 14.42, 3.41], [10.52, 10.58, 10.04], [9.83, 1.54, 5.14], [1.52, 5.4, 14.18], [7.6, 2.15, 7.99], [4.44, 4.86, 4.55], [7.07, 6.07, 9.42], [2.59, 11.16, 2.49], [9.8, 7.3, 11.93], [13.59, 3.7, 6.52], [0.79, 12.45, 11.92], [0.44, 9.04, 14.58], [11.6, 1.45, 8.85], [9.69, 3.87, 10.6], [9.76, 5.18, 3.35]], "Te": [[2.6, 14.49, 0.4], [0.5, 5.25, 5.56], [5.03, 13.94, 8.74], [5.22, 12.57, 4.81], [2.86, 2.94, 3.84], [10.13, 0.47, 2.92], [8.96, 9.21, 6.18], [8.5, 11.25, 4.4], [5.39, 8.45, 7.03], [0.69, 4.92, 1.72], [13.93, 3.96, 9.14], [4.29, 1.33, 11.56], [10.08, 11.77, 0.97], [7.26, 2.02, 5.45], [8.74, 13.37, 12.59], [6.69, 12.75, 1.39], [7.18, 4.64, 7.29], [3.92, 3.6, 8.37], [7.26, 0.08, 14.43], [3.57, 0.95, 5.68], [13.82, 14.02, 2.37]]}}, "density": {"method": "The volume that VASP's r²SCAN+rVV10 gave after the learned potential's quench.", "known_error": "It was about 4% under the measured density in 32 chalcogenide glasses and films.", "g_per_cm3": 4.52}, "thermal_conductivity": {"method": "Calculated by the harmonic theory of Allen and Feldman, in r²SCAN+rVV10 without spin, by our plane-wave PAW DFT code. That relaxed the cell's atoms again at its volume, to 0.003 eV/Å, and found its force constants by perturbation theory, at 300 eV and Γ. They were interpolated to 4×4×4 wavevectors, with the long-ranged forces of the Born charges. A mode's diffusivity sums its couplings to the others by the heat flux, and we gave that sum's delta function a Gaussian's standard deviation of 0.34 meV, which is four spacings of the lower half of the modes. The modes have Bose–Einstein statistics, and the structure is frozen at every temperature. Anharmonicity, the long free paths of sound waves, any electrons' heat and a film's interfaces are left out.", "known_error": "It usually reads low, and it failed its check on changes. For about 35 chalcogenide glasses and films at room temperature, it gave a median of about 0.75 of the measured value, and 0.6 to 1.15 for eight in ten. Most bulk selenides read about 0.7, as did Ge₂Sb₂Te₅, the best-measured film, while one laboratory's films and two Te-rich glasses mostly read high. It followed the changes among bulk Ge–Ga–Se glasses, but among like tellurides it did worse than assuming none. Other temperatures are unchecked, and many such glasses soften or crystallise below 600 K.", "at_300_k_w_per_m_k": 0.123, "along_x_y_and_z_at_300_k_w_per_m_k": [0.0993, 0.135, 0.133], "by_temperature_w_per_m_k": {"100 K": 0.113, "150 K": 0.118, "200 K": 0.121, "250 K": 0.122, "300 K": 0.123, "400 K": 0.123, "500 K": 0.124, "600 K": 0.124}}, "dielectric_response": {"method": "Perturbation theory in r²SCAN+rVV10 by our DFT code, on one shifted k-point, with the ions' part from the harmonic modes at Γ. One soft mode can dominate that part in a cell.", "known_error": "These weren't checked against measurements, and defect levels in a quenched cell's gap can inflate them. In 99 chalcogenide cells the electronic constant was a median 6% above that of a method in VASP, and the static one 9%.", "electronic_dielectric_constant": 7.84, "static_dielectric_constant": 11.0, "mean_born_charges_e": {"Ge": 2.47, "Se": -1.0, "Te": 0.46}}, "run_times": ["r²SCAN+rVV10 relaxation, perturbation theory with a field and Allen–Feldman sums in our DFT code (100 atoms): 1,359 s on 16 vCPUs (AMD EPYC)."]}